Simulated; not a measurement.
{"title": "A matched pair for the selective deposition of Mo: Mo(CO)₆, with SiPh(OMe)₃ as the inhibitor, on Mo(110) and on Si₃N₄", "precursor": "Mo(CO)₆ [hexacarbonylmolybdenum]", "inhibitor": "SiPh(OMe)₃ [trimethoxy(phenyl)silane]", "co-reactant": "H₂ [hydrogen]", "series": ["Selective deposition: Mo(CO)₆ [hexacarbonylmolybdenum], after each inhibitor, on two surfaces. The first is bare Mo(110), and the second is amorphous Si₃N₄ with 4.3 NH₂ and 4.3 NH per nm²"], "method": "Plane-wave PAW DFT, on periodic slabs. Learned potentials quenched any glass and proposed the poses and paths, and r²SCAN+rVV10 refined the lowest, so it gives the structures, bond lengths and charges. The other functionals' energies are single points on those structures, with hybrids only where the slab has a gap. A lower pose or path may exist, and only a few sorts of first reaction were searched. On a layer those were up to three sorts at what is left of the surface, and one attack on the inhibitor.", "known_errors": "Such calculations failed our test of whether they predict a measured selectivity. A kinetic rule, which we fixed beforehand, turned their energies into a call of growth on one surface, on the other, or with no selectivity. It was right for 22 of 50 published cases (44%), where always saying “no selectivity” is right for 25. Of the 25 selective cases it got 6 and had 3 backwards, and it called 9 of the other 25 selective. Where all the functionals agreed it was right for 19 of 38. On 24 further cases it got 11, as does that same guess. This tests the slabs, the energies and that rule together, and says nothing of any one energy's accuracy. The simpler comparisons of rates that are given here weren't tested themselves, and neither they nor the methods' agreement should be read as a forecast of whether or where a film grows. Each surface is one small, ideal patch, which is taken to stay as it is. A rate is that of the most reactive site that was found, however scarce, so a face with few such sites can seem as reactive as one with many. Steps, grain boundaries, dirt, later reactions, the precursor's decomposition in the gas and the growth of nuclei are left out, so a ratio of first steps' rates isn't a film's selectivity. This method's transition states missed our check against measurements: r²SCAN+rVV10 put 18 of 19, mostly of small molecules on silicon and metals, lower against the gas than experiments do, and was off by 0.38 eV on average (76% of their mean size, or 3.7 decades in a rate at 250 °C), and rev-vdW-DF2 by 0.30 eV (59%). A second check judged r²SCAN+rVV10's mean errors by pass marks that we fixed beforehand. Its measurements are mostly of small molecules, and its desorptions mostly of weakly bound ones, near 200 K. The 55 free-energy barriers to desorption from metals were 22% off, mostly too high, which passes, but is no better than guessing one value for all (rev-vdW-DF2 was 30% off, mostly too low, and misses). Without Au and Ag r²SCAN+rVV10's error is 32%, which would miss. The 31 on bare oxides and graphite were 18% off, which passes (rev-vdW-DF2 was 29% off, and misses). The 20 prefactors of desorption were 1.5 decades off, mostly too high, which only just passes, but is no better than guessing one value for all. The 16 free-energy barriers to a first reaction on metals were 26% off, mostly too low, which misses (rev-vdW-DF2 was 26% off, mostly too low, and misses). The 14 free-energy barriers to a layer's decomposition on metals were 51% off, mostly too high, which misses, and is no better than guessing one value for all (rev-vdW-DF2 was 50% off, and misses). The worst was four times too high, in a perfect layer that left its fragments no free site, and 3 more layers gave no value. The 10 chances that a precursor reacts at a collision were 4.2 decades off, too high in 8, which misses, and is no better than guessing one value for all (rev-vdW-DF2 was 4.0 decades off, too high in 8, and misses). About half of those references are our estimates from the dose that saturates a face, whereas the calculation is for its best site. The 12 chances that H₂ or CH₄ reacts at a collision with a metal were 1.6 decades off, too high in 12, which passes (rev-vdW-DF2 was 1.0 decades off, too high in 10, and passes). The 43 full layers' densities were 27% off, which misses. On metals the outcome was right for 42 of 43 molecules that react on heating, and 18 of 27 that leave whole, which misses. Another 5 of its slowest cases hadn't ended. No rate was checked for a precursor of Mo, Ru or Hf, on a native oxide, or for any precursor on a layer. The Si₃N₄ slab isn't in its lowest form. The values here count from the slab as it was prepared, unless they say otherwise.", "definitions": "Energies are electronic ones, in eV, with no zero-point term. A binding energy, a top and a reaction energy count from the surface and the molecule apart, and are negative where they lie lower. A reaction's top is its highest saddle, or what stands in for one, and its products may lie higher still. Its barrier is that top above the whole molecule's bound state, as it's given. No barrier was searched between that state and the gas or a path's start, so the desorption barrier is taken as the binding's size. A reaction's values are those of the site where its path was followed, and its product may lie lower at another. A table of the fastest reaction's rates takes each method's own fastest at each temperature. But on a layer each reaction's way in from the gas was followed too, and gives the top where it's the harder step. A layer's loss counts from the intact layer, with any co-reactant apart. It's that of one of the better-held molecules, so a weaker one may go sooner, and the last ones later. A method that has no value for it is given r²SCAN+rVV10's in the fates. Those and the uptakes are a freshly dosed layer's, before any co-reactant. A star marks what is bound to the surface, and ·H a molecule or ligand that has taken up a hydrogen.", "rates": {"about": "Rates are by transition-state theory, from each named method's energies on r²SCAN+rVV10's structures, with a value for each temperature. The spread is the range of the methods' logarithms. rev-vdW-DF2 and optB88-vdW are close kin, so their agreement shows little. Gases are ideal, with their translation, rigid rotation, symmetry number and spin. Calculated vibrations are r²SCAN+rVV10's harmonic ones, of the whole molecule and of the surface's light atoms that it engages. A small imaginary one counts as real, and any under 50 cm⁻¹ is raised to that. Estimated vibrations come from a rule of ours, which turns a gas's rigid motions into soft vibrations and is fitted to calculated ones, so their prefactors are only typical ones. On 919 calculated states, most of them outside that fit, it misses the free energy's thermal part by 12% on average (about 13-fold in a rate at 280 °C), and by far more with bulky ligands, so it's shifted to match a like calculated state where there is one. For a bulky precursor that is bonded or reacting on an insulator's layer, that shift instead comes from fits of ours to how tightly its structure is held, made on about 4,000 calculated states. With each face left out in turn, they miss those states' thermal part by 5% on average (about threefold in a rate at 250 °C). They're less sure in the most crowded states, and at a top that is no saddle. On a conductor's layer the same fits are used, and are less sure, since they were made on insulators. They're corrected there by half of their mean miss on the clean face, for that precursor or else for others. Every site is taken to cover 0.2 nm², to match the calculated one, to ignore its neighbours and to trap each molecule that strikes it while it's empty. Desorption follows from that by detailed balance. “At once” marks a constant over kT/h, about 10¹³ s⁻¹, where this theory fails and no spread is given. A reaction's rate is how fast an unreacted site is converted for good, if that were its only reaction. A product can fall back until its by-product leaves, or until a further step uses it up, which is assumed to take a second. Only the time that a site spends unreacted is counted, so a rate can exceed that step's. A reaction with no barrier, whose product lies below the bound molecule, is taken straight from the gas, with no wait as that molecule, so its rate is an upper limit. A layer's group that leaves as a molecule counts as lost only once it's in the gas. An H atom that splits off an arriving molecule on a metal is assumed not to return. The rate includes the wait for a molecule, so it can't exceed the collisions, and methods that all reach that limit may still differ on the barrier. Tunnelling, other conformers and a weakly bound molecule's free gliding are left out, so the spread isn't the whole error. These are single steps on an ideal face, and not rates of growth.", "celsius": [150, 250, 350], "pressures_Pa": {"precursor": 10, "inhibitor": 100, "co-reactant": 100}}, "surfaces": {"Mo(110)": {"is": "bare Mo(110)", "work_function_eV": {"r²SCAN+rVV10": 4.74}}, "Si₃N₄": {"is": "amorphous Si₃N₄ with 4.3 NH₂ and 4.3 NH per nm²", "note": "This is one patch of 1.2 nm² of one glass, whose sites differ from each other and from other patches'. Its top has tetrahedra that share an edge, which may be unusually reactive.", "slab's_band_edges_from_the_vacuum_eV": {"r²SCAN+rVV10": {"highest_filled": -4.53, "lowest_empty": -0.76}, "HSE06-D3(BJ)": {"highest_filled": -5.15, "lowest_empty": -0.75}}}}, "precursor_on_the_clean_surfaces": {"Mo(110)": {"cell": "1.12 nm², 64 atoms before the gas, 3×3 k-points and 540 eV", "doubts": ["Some of these results are doubtful; see the notes after them."], "whole_molecule": {"held_by": "9 bonds between its C and the face's Mo, 4 bonds between its Mo and the face's Mo and 5 bonds between its O and the face's Mo", "shortest_distances_Å": {"its C to the face's Mo": 2.02, "its Mo to the face's Mo": 2.69, "its O to the face's Mo": 2.12}, "its_most_stretched_bond": "Mo–C, by 22%", "bader_charge_of_the_bound_molecule_e": -3.18, "binding_energy_eV": {"r²SCAN+rVV10": -5.35, "rev-vdW-DF2": -4.77, "optB88-vdW": -4.51, "spread": "0.84 eV (16%)"}, "vibrations": "calculated", "desorption": {"log10_prefactor_per_second_at_250_C": 20.0, "log10_rate_constant_per_second": {"r²SCAN+rVV10": [-44.3, -32.0, -23.7], "rev-vdW-DF2": [-37.4, -26.4, -19.0], "optB88-vdW": [-34.3, -23.9, -16.9], "spread": [10.0, 8.1, 6.8]}}}, "fastest_reaction_by_r²SCAN+rVV10_at_250_C": {"equation": "Mo(CO)₆ → Mo(CO)₅* + CO*", "doubts": ["Some of these results are doubtful; see the notes after them."], "sort": "scission of its Mo–CO bond", "lengths_at_its_top_Å": {"Mo–C, parting": 2.7}, "bader_charge_of_the_gas's_atoms_at_its_end_e": -3.06, "reaction_energy_eV": {"r²SCAN+rVV10": -5.92, "rev-vdW-DF2": -5.3, "optB88-vdW": -5.03, "spread": "0.89 eV (15%)"}, "vibrations": "calculated", "log10_prefactor_per_second_at_250_C": 12.5, "notes_on_the_results": {"doubts": ["One of its bonds parts where no saddle was located, so its saddle is that of another stage.", "Its reaction energy is that of a lower form of the product, to which no way was calculated."]}}, "notes_on_the_results": {"doubts": ["The bound molecule has a bond far longer than in the gas (Mo–C, by 22%), so it's only loosely called whole."]}}, "Si₃N₄": {"whole_molecule": {"held_by": "1 hydrogen bond between its O and the face's H", "shortest_distances_Å": {"its O to the face's H": 2.25}, "bader_charge_of_the_bound_molecule_e": -0.04, "binding_energy_eV": {"r²SCAN+rVV10": -0.55, "rev-vdW-DF2": -0.41, "optB88-vdW": -0.62, "HSE06-D3(BJ)": -0.67, "ωB97M-V": -0.6, "spread": "0.26 eV (47%)"}, "vibrations": "calculated", "desorption": {"log10_prefactor_per_second_at_250_C": 16.8, "log10_rate_constant_per_second": {"r²SCAN+rVV10": [11.6, 12.6, "at once"], "rev-vdW-DF2": ["at once", "at once", "at once"], "optB88-vdW": [10.7, 11.9, 12.7], "HSE06-D3(BJ)": [10.1, 11.4, 12.3], "ωB97M-V": [10.9, 12.1, 12.8]}}}, "fastest_reaction_by_r²SCAN+rVV10_at_250_C": {"equation": "Mo(CO)₆ → Mo(CO)₅* + CO", "sort": "loss of its CO to the gas", "lengths_at_its_top_Å": {"Mo–C, parting": 2.66, "Mo–N, forming": 2.89}, "reaction_energy_with_the_by_product_in_the_gas_eV": {"r²SCAN+rVV10": -0.04, "rev-vdW-DF2": 0.04, "optB88-vdW": -0.15, "HSE06-D3(BJ)": -0.2, "ωB97M-V": -0.19, "spread": "0.24 eV"}, "desorption_barrier_of_the_by_product_eV": {"r²SCAN+rVV10": 0.32, "rev-vdW-DF2": 0.29, "optB88-vdW": 0.37, "HSE06-D3(BJ)": 0.35, "ωB97M-V": 0.32, "spread": "0.08 eV (25%)"}, "vibrations": "calculated", "log10_prefactor_per_second_at_250_C": 12.6}, "other_reactions": [{"equation": "Mo(CO)₆ → MoC₆O₆(NH₂)*, with what it took from the face in brackets", "doubts": ["Some of these results are doubtful; see the notes after them."], "r²SCAN+rVV10": {"reaction_energy_eV": -0.6}, "notes_on_the_results": {"doubts": ["Its reaction energy is that of a lower form of the product, to which no way was calculated."]}}]}}, "inhibitor_on_the_clean_surfaces": {"Mo(110)": {"cell": "1.12 nm², 64 atoms before the gas, 3×3 k-points and 540 eV", "doubts": ["Some of these results are doubtful; see the notes after them."], "whole_molecule": {"held_by": "10 bonds between its C and the face's Mo, 2 bonds between its O and the face's Mo and 1 bond between its Si and the face's Mo", "shortest_distances_Å": {"its C to the face's Mo": 2.18, "its O to the face's Mo": 2.28, "its Si to the face's Mo": 3.14}, "its_most_stretched_bond": "C–C, by 5%", "bader_charge_of_the_bound_molecule_e": -1.36, "binding_energy_eV": {"r²SCAN+rVV10": -4.49, "rev-vdW-DF2": -3.99, "optB88-vdW": -3.8, "spread": "0.69 eV (15%)"}, "vibrations": "calculated", "desorption": {"log10_prefactor_per_second_at_250_C": 21.1, "log10_rate_constant_per_second": {"r²SCAN+rVV10": [-32.8, -22.4, -15.5], "rev-vdW-DF2": [-26.8, -17.6, -11.4], "optB88-vdW": [-24.6, -15.9, -9.9], "spread": [8.2, 6.5, 5.6]}}}, "fastest_reaction_by_r²SCAN+rVV10_at_250_C": {"equation": "SiPh(OMe)₃ → SiPh(OMe)₂* + OMe*", "doubts": ["Some of these results are doubtful; see the notes after them."], "sort": "scission of its Si–OMe bond", "lengths_at_its_top_Å": {"Si–O, parting": 2.12}, "bader_charge_of_the_gas's_atoms_at_its_end_e": -2.09, "reaction_energy_eV": {"r²SCAN+rVV10": -5.04, "rev-vdW-DF2": -4.56, "optB88-vdW": -4.33, "spread": "0.71 eV (14%)"}, "vibrations": "calculated", "log10_prefactor_per_second_at_250_C": 12.2, "notes_on_the_results": {"doubts": ["On its path the molecule comes near its periodic image, so the values include that contact.", "Its reaction energy is that of a lower form of the product, to which no way was calculated."]}}, "other_reactions": [{"equation": "SiPh(OMe)₃ → C₉H₁₃O₃Si* + H*, by C–H scission", "doubts": ["Some of these results are doubtful; see the notes after them."], "r²SCAN+rVV10": {"reaction_energy_eV": -5.09}, "notes_on_the_results": {"doubts": ["On its path the molecule comes near its periodic image, so the values include that contact."]}}], "notes_on_the_results": {"doubts": ["The bound molecule comes within 2.8 Å of its periodic image, so its energy includes that contact."]}}, "Si₃N₄": {"whole_molecule": {"held_by": "2 hydrogen bonds between its O and the face's H", "shortest_distances_Å": {"its O to the face's H": 2.16}, "bader_charge_of_the_bound_molecule_e": -0.01, "binding_energy_eV": {"r²SCAN+rVV10": -0.99, "rev-vdW-DF2": -0.9, "optB88-vdW": -1.19, "HSE06-D3(BJ)": -1.11, "ωB97M-V": -1.09, "spread": "0.29 eV (29%)"}, "vibrations": "calculated", "desorption": {"log10_prefactor_per_second_at_250_C": 18.5, "log10_rate_constant_per_second": {"r²SCAN+rVV10": [8.0, 10.1, 11.4], "rev-vdW-DF2": [9.1, 11.0, 12.2], "optB88-vdW": [5.6, 8.1, 9.8], "HSE06-D3(BJ)": [6.6, 8.9, 10.4], "ωB97M-V": [6.8, 9.1, 10.6], "spread": [3.5, 2.9, 2.4]}}}, "fastest_reaction_by_r²SCAN+rVV10_at_250_C": {"equation": "N–H* + SiPh(OMe)₃ → N–SiPh(OMe)₂* + MeOH", "sort": "exchange of its OMe with the face's N–H", "lengths_at_its_top_Å": {"N–H, parting": 1.24, "Si–O, parting": 2.07, "H–O, forming": 1.26, "Si–N, forming": 1.8}, "reaction_energy_with_the_by_product_in_the_gas_eV": {"r²SCAN+rVV10": -0.4, "rev-vdW-DF2": -0.33, "optB88-vdW": -0.5, "HSE06-D3(BJ)": -0.62, "ωB97M-V": -0.5, "spread": "0.29 eV (72%)"}, "desorption_barrier_of_the_by_product_eV": {"r²SCAN+rVV10": 0.24, "rev-vdW-DF2": 0.17, "optB88-vdW": 0.27, "HSE06-D3(BJ)": 0.19, "ωB97M-V": 0.26, "spread": "0.10 eV (42%)"}, "vibrations": "calculated", "log10_prefactor_per_second_at_250_C": 10.9}}}, "inhibitor_layers": {"Mo(110)": {"form": "a layer of SiC₉H₁₃O₃ from SiPh(OMe)₃, held by C–Mo and O–Mo bonds (SiPh(OMe)₃ → SiC₉H₁₃O₃* + ½ H₂)", "molecules_in_the_cell": 2, "molecules_per_nm2": 1.3, "height_Å": 6.3, "bonds_to_the_face": {"Si–Mo": {"for_each_molecule": 1.0, "mean_Å": 3.16}, "C–Mo": {"for_each_molecule": 13.0, "mean_Å": 2.44}, "O–Mo": {"for_each_molecule": 2.0, "mean_Å": 2.3}}, "share_of_the_face_hidden_from_above": 0.79, "widest_opening_from_above_Å": 3.1, "widest_opening_with_one_missing_Å": 6.3, "energy_of_adding_the_first_eV": {"r²SCAN+rVV10": -4.38, "rev-vdW-DF2": -3.94, "optB88-vdW": -3.69, "spread": "0.69 eV (16%)"}, "loss_by_H₂": {"equation": "C₉H₁₃O₃Si* + H₂ → SiPh(OMe)₃ + H*", "doubts": ["Some of these results are doubtful; see the notes after them."], "note": "In r²SCAN+rVV10 its top is crossed far faster than this, and the rate is set by the escape of what leaves.", "reaction_energy_with_the_by_product_adsorbed_eV": {"r²SCAN+rVV10": -0.96, "rev-vdW-DF2": -0.85, "optB88-vdW": -0.92, "spread": "0.11 eV (11%)"}, "reaction_energy_with_the_by_product_in_the_gas_eV": {"r²SCAN+rVV10": 3.21, "rev-vdW-DF2": 2.85, "optB88-vdW": 2.68, "spread": "0.53 eV (17%)"}, "vibrations": "calculated", "log10_rate_per_molecule_per_second": {"r²SCAN+rVV10": [-37.4, -25.9, -18.1], "rev-vdW-DF2": [-30.0, -19.8, -13.0], "optB88-vdW": [-27.2, -17.6, -11.1], "spread": [10.2, 8.3, 7.0]}, "notes_on_the_results": {"doubts": ["Its path passes through a minimum at -1.59 eV in r²SCAN+rVV10, and its rate includes the wait there, with another state's vibrations standing in for that minimum's.", "The layer is crowded, in that its weakest molecule gains 0.3 eV less than a lone one in r²SCAN+rVV10. Any one molecule's loss can relieve that, so a fast loss may only thin the layer."]}}}, "Si₃N₄": {"form": "a layer of SiC₈H₁₁O₂ from SiPh(OMe)₃, held by Si–N bonds, in place of some of the face's H (SiPh(OMe)₃ + H* → SiC₈H₁₁O₂* + CH₄O)", "molecules_in_the_cell": 2, "molecules_per_nm2": 1.7, "height_Å": 5.4, "bonds_to_the_face": {"Si–N": {"for_each_molecule": 1.0, "mean_Å": 1.69}}, "share_of_the_face_hidden_from_above": 0.8, "widest_opening_from_above_Å": 2.4, "widest_opening_with_one_missing_Å": 6.3, "face's_protons_left_in_the_cell": {"N–H": 13}, "energy_of_adding_the_first_eV": {"r²SCAN+rVV10": -0.44, "rev-vdW-DF2": -0.42, "optB88-vdW": -0.62, "HSE06-D3(BJ)": -0.74, "ωB97M-V": -0.59, "spread": "0.32 eV (73%)"}, "notes_on_the_results": {"doubts": ["By r²SCAN+rVV10 this form wouldn't be taken up in 100 s at 100 Pa and then stay for a second, between 100 and 300 °C, so the layer may not form."]}}}, "precursor_on_a_full_layer": {"Mo(110)": {"cell": "1.54 nm², with 140 atoms in the slab and its layer, 2×2 k-points and a cutoff of 540 eV", "not_searched": ["No further reaction was searched, since in the learned potential the precursor reacts freely with the face itself."], "whole_molecule": {"held_by": "bonding of its O to the face's Mo", "shortest_distances_Å": {"its O to the face's Mo": 2.22}, "height_of_its_Mo_above_the_undisturbed_layer's_highest_heavy_atom_Å": 0.2, "bader_charge_of_the_bound_molecule_e": -0.31, "binding_energy_eV": {"r²SCAN+rVV10": -0.73, "rev-vdW-DF2": -0.61, "optB88-vdW": -0.87, "spread": "0.26 eV (36%)"}, "vibrations": "estimated", "desorption": {"log10_prefactor_per_second_at_250_C": 16.9, "log10_rate_constant_per_second": {"r²SCAN+rVV10": [8.4, 10.1, 11.1], "rev-vdW-DF2": [10.0, 11.3, 12.2], "optB88-vdW": [6.8, 8.8, 10.0], "spread": [3.2, 2.5, 2.2]}}}}, "Si₃N₄": "It wasn't calculated, since this layer isn't shown to stay at any of these temperatures, by any of the methods."}, "precursor_on_a_layer_with_one_molecule_missing": {"Mo(110)": {"cell": "1.54 nm², with 114 atoms in the slab and its layer, 2×2 k-points and a cutoff of 540 eV", "doubts": ["Some of these results are doubtful; see the notes after them."], "not_searched": ["No further reaction was searched, since in the learned potential the precursor reacts freely with the face itself."], "whole_molecule": {"held_by": "bonding of its C to the face's Mo, bonding of its Mo to the face's Mo and bonding of its O to the face's Mo", "shortest_distances_Å": {"its C to the face's Mo": 2.11}, "height_of_its_Mo_above_the_undisturbed_layer's_highest_heavy_atom_Å": -2.8, "bader_charge_of_the_bound_molecule_e": -3.47, "binding_energy_eV": {"r²SCAN+rVV10": -5.32, "rev-vdW-DF2": -4.83, "optB88-vdW": -4.6, "spread": "0.72 eV (14%)"}, "vibrations": "estimated", "desorption": {"log10_prefactor_per_second_at_250_C": 19.8, "log10_rate_constant_per_second": {"r²SCAN+rVV10": [-43.0, -31.0, -22.9], "rev-vdW-DF2": [-37.1, -26.2, -18.8], "optB88-vdW": [-34.5, -24.1, -17.1], "spread": [8.5, 6.9, 5.8]}}}, "fastest_reaction_by_r²SCAN+rVV10_at_250_C": {"equation": "Mo(CO)₆ → its products* (Mo–C parted)", "doubts": ["Some of these results are doubtful; see the notes after them."], "sort": "the reaction of a pose as DFT relaxed it", "reaction_energy_eV": {"r²SCAN+rVV10": -6.22, "rev-vdW-DF2": -5.54, "optB88-vdW": -5.29, "spread": "0.93 eV (15%)"}, "vibrations": "estimated", "notes_on_the_results": {"doubts": ["No barrier was found on the path to its product, so its rate is an upper limit.", "That nothing hinders its way from the gas is the learned potential's finding alone."]}}, "notes_on_the_results": {"doubts": ["It counts as whole here, but has taken so much charge from the surface that it has all but reacted."]}}, "Si₃N₄": "It wasn't calculated, since this layer isn't shown to stay at any of these temperatures, by any of the methods."}, "comparison": {"about": "These are calculated steps on ideal slabs, and no forecast of whether or where a film grows, even where the methods agree. A rule that we built on such steps called 22 of 50 published cases of selective deposition rightly (44%), where always saying “no selectivity” gets 25. What follows comes from the same states as the rates above. The precursor's uptake is how often an empty site gains it for at least a second. Where the bound molecule stays that long, every collision is assumed to count, less any that a calculated saddle before that state turns back. Otherwise it's the collisions times the chance of its likeliest reaction that leaves its central atom there. It has a range where a product can fall back or carry that atom off, or where the whole molecule, if it ignored its neighbours, would fill most sites but leaves within a second, as the further step that uses that state up takes a second or no time. Where r²SCAN+rVV10 has a by-product leave within that second, its calculated exit is the further step, and gives no range. By our own criterion the inhibitor stays where a lone molecule takes the layer's form within 100 s at 100 Pa, and then can't return to the gas within a second. A form that loses an H to a metal, or an acidic one to a bare metallic nitride's N or a metal's adsorbed O (whose hop to the metal is assumed), stays instead unless it's over 0.2 eV uphill in free energy, with that H adsorbed or gone as H₂ at 0.1 Pa, and always where we lack the H's energy. The layer is then taken to be complete, unless heat removes one of its molecules, or takes one over the top of a scission on a metal (other than a β hydrogen's), within a second, which may only thin it, and the precursor then has no rate. Nor has it where a form that wouldn't last crosses such a top, or loses one of two fragments other than H, sooner than it returns to the gas. Otherwise, where no form stays the surface is taken to be clean, though a few molecules may still break there, and where only another form does, whose layer wasn't calculated, the precursor has no rate. A layer is full by our own cut-off on what a further molecule gains, and a missing molecule's site is as it was before the inhibitor came. Further bonds, cross-links and reactions of a molecule's leftover ligands are left out, and only a few sorts of loss were searched. A form that has given off a by-product is assumed not to return, though on a hydroxylated oxide it might, by taking a neighbouring OH's proton.", "the_inhibitor's_fate": {"Mo(110)": {"note": "These leave out its decomposition, which has no calculated rate.", "r²SCAN+rVV10": ["stays unless it decomposes", "stays unless it decomposes", "stays unless it decomposes"], "rev-vdW-DF2": ["stays unless it decomposes", "stays unless it decomposes", "stays unless it decomposes"], "optB88-vdW": ["stays unless it decomposes", "stays unless it decomposes", "stays unless it decomposes"]}, "Si₃N₄": {"r²SCAN+rVV10": ["reacts too slowly to stay", "reacts too slowly to stay", "reacts too slowly to stay"], "rev-vdW-DF2": ["reacts too slowly to stay", "reacts too slowly to stay", "reacts too slowly to stay"], "optB88-vdW": ["reacts too slowly to stay", "reacts too slowly to stay", "reacts too slowly to stay"], "HSE06-D3(BJ)": ["reacts too slowly to stay", "reacts too slowly to stay", "reacts too slowly to stay"], "ωB97M-V": ["reacts too slowly to stay", "reacts too slowly to stay", "reacts too slowly to stay"]}}, "log10_of_the_precursor's_uptake_on_Mo(110)_over_that_on_Si₃N₄": {"without the inhibitor": {"rev-vdW-DF2": [13.2, 11.5], "optB88-vdW": [10.4, 9.2, 8.4]}}, "at_250_C": {"the inhibitor": "By r²SCAN+rVV10, on Mo(110) the inhibitor stays unless it decomposes, and on Si₃N₄ it reacts too slowly to stay. On Mo(110) one more molecule would still lower the free energy, by about 0.1 eV, so a real layer may be denser, and may block better. On Mo(110) each of its molecules keeps a reactive group on its Si, whose further reactions are left out. On Mo(110) no rate is given for the layer's loss by heat. The film's own surface is like Mo(110), so in this model further doses of the inhibitor would fare on the film as they do there.", "without the inhibitor": "By r²SCAN+rVV10, on Mo(110) the precursor binds by 5.4 eV and stays, and is assumed to be taken up at every collision, which is an upper limit, as any barrier on its way in is left out. On Mo(110) its bound state already has a bond far longer than in the gas, and so is partly reacted. On Si₃N₄ the precursor is taken up by reacting (Mo(CO)₆ → Mo(CO)₅* + CO), at about 10^-6 s⁻¹. Its calculated uptake is at least tenfold faster on Mo(110) by all 3 methods."}}}